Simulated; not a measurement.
{"formula": "RbLiTb2S4", "space_group": "Cmcm", "property": "refractive index and optical absorption", "method": {"name": "r²SCAN by independent particles, moved to HSE06's gap, without excitons, local fields, phonons or spin–orbit coupling", "program": "our DFT code", "known_error": "We have no test with 4f electrons held in the core, and in our tests on 54 other crystals with direct gaps over 1.2 eV, it missed the refractive index measured below the gap by 3% on average."}, "notes": ["The 4f electrons of Tb are held in the core, so every transition from or to them is missing, and the real crystal can absorb light below these onsets.", "The onsets share the error of HSE06's gap. In our tests on six semiconductors with 4f electrons in the core, HSE06's gap was narrower than the measured one, mostly an edge of absorption, by 0.35 eV on average and by up to 0.6.", "Coordinates of k are in the reciprocal axes of the conventional cell.", "The remaining notes are on the crystal's structure and ground state.", "Tb is calculated as trivalent, with its 4f electrons held in the core, so their moment and levels are left out. Its PAW file is pslibrary's, regenerated with an added f projector that was set by agreement with VASP.", "The gap in r²SCAN is usually too narrow, but the 4f levels that are left out, above all Pr's and Tb's, can really lie inside a wide gap, and make the real one narrower still."], "structure": {"cell": {"a": 4.052, "b": 13.608, "c": 14.01}, "sites": [["Rb", "4c", 0, 0.1065, 0.25], ["Li", "4c", 0, 0.8295, 0.25], ["Tb", "8f", 0, 0.3659, 0.0606], ["S", "4a", 0, 0, 0], ["S", "4c", 0, 0.4185, 0.25], ["S", "8f", 0, 0.2604, 0.6059]], "relaxed_in": "r²SCAN", "starting_structure": "a calculated one from the Alexandria database"}, "values": {"refractive_index_at_long_wavelengths": 2.23, "electronic_permittivity": 4.96, "refractive_index_at_589_nm": 2.34, "refractive_index_at_589_nm_by_polarisation": {"along a": 2.37, "along b": 2.31, "along c": 2.34}, "birefringence_at_long_wavelengths": 0.051, "birefringence_at_589_nm": 0.068, "abbe_number": 14, "onset_of_direct_absorption_at_1_per_μm_eV": 3.22, "onset_above_band_gap_eV": 0.42, "onset_of_direct_absorption_at_10_per_μm_eV": 3.77, "direct_absorption_at_589_nm_per_μm": 0, "efficiency_of_an_ideal_solar_cell_0.5_μm_thick_by_direct_absorption_percent": 2.6}, "ground_state": {"method": "r²SCAN", "program": "our DFT code", "energy_above_hull_meV_per_atom": 2, "magnetic_order_without_4f_moments": "none"}, "notes_on_the_results": {"notes": ["Every transition is moved up by 0.55 eV, which makes the least direct gap 2.86 eV, as in HSE06. The band gap in HSE06 is 2.80 eV, and without phonons nothing is absorbed between the two.", "The transition across r²SCAN's least direct gap, at a point near k = (0, 1, 0.33), is forbidden or nearly so: its Kane energy 2|p|²/m is under 0.01 eV. The first transition at that point whose mean Kane energy is 1 eV or more lies 0.74 eV higher.", "Direct absorption that is under 1 per μm, but can still matter in a thick piece, begins at the least direct gap of 2.86 eV.", "Some polarisation reaches 1 per μm at 3.19 eV, and at 3.51 eV all of them do, a spread of 0.33 eV. By axis, it is first reached at 3.19 eV along a, 3.43 eV along b and 3.51 eV along c.", "Up to 10 eV, the mean ε₂, smoothed by 0.1 eV, has peaks of 6.8 at 4.9 eV, 6.4 at 7.1 eV and 6.2 at 8.4 eV.", "Sunlight (AM1.5G) offers 3.1 mA/cm² above the band gap of 2.80 eV, of which a film 500 nm thick on a mirror, with no reflection at its front, absorbs 1.1 by direct transitions. With only the radiative loss of a perfect absorber with that gap, a film's efficiency would be 2.6%."]}, "run_times": {"this_property": ["Our DFT code, HSE06 single point with band energies (16 atoms, 24 k-points, bands at 5 k-points): 3.3 min on 16 vCPUs (Intel Xeon).", "Our DFT code, r²SCAN single point with independent-particle optics (16 atoms, 48 k-points, 24-point k-mesh for the optics, 149 bands, k·p interpolation between the k-points): 3.6 min on 4 vCPUs (Intel Xeon).", "Our DFT code, r²SCAN single point with independent-particle optics (16 atoms, 48 k-points, 1 k-point for the optics, 48 empty bands): 33 s on 4 vCPUs (Intel Xeon).", "Together these used 69 vCPU-minutes."]}}